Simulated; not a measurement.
{"step": "Ge–H → bare Ge + H in a nearby bond, in a cell of charge +1", "site": "a dangling bond on Ge, backed by two Ge and one O", "place": "0.4 Å into the Ge from interface 2, the lower (001) face of Ge under HfO₂", "stack": "HfO₂ on Ge(001)", "series": ["H that leaves one passivated site, to end in a nearby bond (at H105, a dangling bond on Ge, backed by two Ge and one O) in a stack of HfO₂ on Ge(001), by the charge", "the step X–H → bare X + H in a nearby bond, in a cell of charge +1 (X is the site's own atom), at the dangling bonds in a stack of HfO₂ on Ge(001)"], "model": "The clean cell has 215 atoms and is 11.4 × 11.4 Å in the plane. It repeats 15 Å of Ge and 13 Å of amorphous HfO₂, with no vacuum. The cell is a periodic stack of 15 Å of Ge(001), at its own r²SCAN lattice in the plane, and 13 Å of amorphous HfO₂, of about 10.0 g/cm³. The channel's two faces have 24 Ge–O and 4 Ge–H bonds, and 2 Ge–Ge between their own atoms. The film has just enough oxygen to close every shell. The learned potentials NEP89 and PET-MAD melted the film and cooled it over about 160 ps, with restraints that kept the faces' chosen bonds, the layers and a small dipole, and kept it from crystallising. It was chosen from several such quenches for a clean gap and a weak field in the channel, in r²SCAN. r²SCAN made and undid 12 defects in it, to let it settle, and relaxed its atoms and its period. A real interface has many local structures, and this is only one model.", "method": "Plane-wave PAW DFT in our DFT code, with waves that fade out about a cutoff of 510 eV and end at 561, the one k-point (¼, ¼, ¼) and 0.01 eV of Gaussian smearing. A model of springs sketched routes for this step, with its possible partners and the sides from which they meet. PET-MAD and another learned potential followed those, and proposed 2 routes. The meta-GGA r²SCAN took a single point at each one's top, and relaxed the ends of each, with all atoms free in a fixed lattice. It ran a climbing-image nudged elastic band of five inner images on 2 of them, and the one with about the lowest top is given, with a preference for the named bonds and for low ends. The values in the screened hybrid HSE06 and the double range-separated hybrid HISS are single points on r²SCAN's structures. A charge's periodic images are removed by this study's own solution of Komsa and Pasquarello's model for layered dielectrics. A band edge is the bulk's in the same functional, lined up by the potential in its layer. Every functional's start, top and end were solved with a search for lower electronic states. This is one step at one site of one model, and another mechanism can be lower. The energies have no vibrations, tunnelling or temperature.", "known_errors": "Against 10 measured activation energies of H₂'s reaction with dangling bonds and of the H's loss, with zero-point terms, HSE06 was 0.35 eV off on average (16% of their size). That missed our marks, but beat predicting no change between like cases. The others' mean misses were: HISS 0.36 eV (17%), r²SCAN 0.39 eV (18%). At the Si and Ge of a channel, its barriers counted from H₂ in the gas were on average 0.33 eV too low (21%), and its energies to free an H atom 0.48 eV too high (18%). Some of the measured barriers count from H₂ dissolved in the oxide, which could move that first error by 0.1 eV (6%) either way. Those are all in Si, SiGe, SiC or SiO₂, and no other material's, passivant's or step's energy was checked. This stack's HSE06 barrier for holes from Ge into amorphous HfO₂, as a mean over its interfaces, is 0.86 eV (32%) under the median of 6 laboratories' measurements, which span 0.6 eV. This stack's HSE06 barrier for electrons from Ge into amorphous HfO₂, as a mean over its interfaces, is 1.05 eV (53%) over the median of 3 laboratories' measurements. In 162 cases drawn at random, a wider search from another seed found a top over 0.1 eV lower in r²SCAN for 11, by up to 1.05 eV (65% of its barrier). In 124 cases, VASP's r²SCAN barrier on the same structures differed by 0.01 eV on average (0.9%).", "notes": ["In r²SCAN the path passes a well of at least 0.37 eV, so it is more than one step, and only one of its tops was climbed.", "The hybrids' values are single points on r²SCAN's path.", "In HSE06, HISS and r²SCAN throughout the step a carrier stays in the stack's own bands, or on atoms further from the site, so the reacting atoms have another charge than the cell's, and the energies have no correction."], "conventions": "The reaction energy is the end's less the start's. Each is this route's own local minimum, with the reactants or the products side by side, and their lowest form can lie well under it. Atoms keep their numbers in the clean stack, but for added ones and the site's own H, which follow those, and z runs across the layers. Each near atom is given in one periodic image, so a bond may cross the cell's edge. An IAO charge is an atom's charge in our DFT code's intrinsic atomic orbitals. This thin cell's gap is wider than the bulk's, so it can hold a carrier on atoms that it would leave in a thick layer.", "bonds_in_r²SCAN": {"broken": ["Ge2–Ge11", "Ge3–H216"], "formed": ["Ge2–H216", "Ge11–H216"]}, "barrier_eV": {"HSE06": 1.71, "HISS": 2.0, "r²SCAN": 1.66}, "reverse_barrier_eV": {"HSE06": 0.5, "HISS": 0.6, "r²SCAN": 0.52}, "reaction_energy_eV": {"HSE06": 1.2, "HISS": 1.4, "r²SCAN": 1.14}, "agreement_of_the_functionals": {"spread_of_the_barrier": "0.34 eV, or 20% of HSE06's barrier", "all_give_the_reaction_energy_one_sign": true}, "paths": {"r²SCAN": {"distance_along_it_angstrom": [0.0, 1.33, 2.8, 3.77, 5.17, 6.14, 6.89], "uncorrected_energy_eV": [0.0, 0.71, 0.99, 0.62, 1.66, 1.24, 1.14], "lengths_angstrom": {"Ge2–Ge11": [2.44, 2.47, 2.44, 2.42, 2.79, 3.26, 3.27], "Ge2–H216": [4.02, 3.46, 3.04, 3.14, 2.0, 1.67, 1.67], "Ge3–H216": [1.52, 1.52, 1.81, 2.11, 2.31, 3.03, 3.45], "Ge11–H216": [3.32, 2.91, 1.75, 1.56, 1.59, 1.65, 1.67]}}}, "hydrogen's_vibrations_in_r²SCAN": {"moving_atoms_with_all_others_held": ["H216"], "harmonic_modes_per_cm": {"start": [535, 701, 2132], "top": ["321i", 572, 1757], "end": [539, 692, 1836]}, "zero_point_energy_to_add_eV": {"barrier": {"H": -0.064, "D": -0.046}, "reverse_barrier": {"H": -0.046, "D": -0.032}, "reaction_energy": {"H": -0.019, "D": -0.013}}}, "rates": {"about": "Estimates as (kT/h) exp(−barrier/kT), with any zero-point term above, and with no entropy or tunnelling. They are for atoms that already lie as at that end, so the supply of a reactant isn't in them. A barrier under 0.15 eV has none, nor has a path with no top between its ends, or an end that is held or that lies over a dip. The isotope ratio is from the harmonic partition functions of the modes above. An error of 0.1 eV is a factor of 18 at 125 °C, and of 6 at 400 °C.", "forward at 125 °C": {"log10_per_second": {"HSE06": -7.9, "HISS": -11.6, "r²SCAN": -7.3}, "spread_in_decades": 4.3, "rate_over_that_with_D_for_every_moving_H": 1.9}, "forward at 400 °C": {"log10_per_second": {"HSE06": 0.8, "HISS": -1.3, "r²SCAN": 1.2}, "spread_in_decades": 2.5, "rate_over_that_with_D_for_every_moving_H": 1.6}, "reverse at 125 °C": {"log10_per_second": {"HSE06": 7.2, "HISS": 5.9, "r²SCAN": 6.9}, "spread_in_decades": 1.3, "rate_over_that_with_D_for_every_moving_H": 1.6}, "reverse at 400 °C": {"log10_per_second": {"HSE06": 9.7, "HISS": 9.0, "r²SCAN": 9.6}, "spread_in_decades": 0.7, "rate_over_that_with_D_for_every_moving_H": 1.5}}, "electrons_in_HSE06": {"gap of Ge, eV": 0.67, "start": {"iao_charges": {"H216": 0.01, "Ge3": 0.55, "Ge2": 0.94, "Ge11": -0.11}, "hirshfeld_spins": {"Ge75": 0.03, "Ge86": 0.03, "Ge87": 0.03, "Ge78": 0.03}}, "top": {"iao_charges": {"H216": 0.02, "Ge3": 0.56, "Ge2": 0.95, "Ge11": -0.06}, "hirshfeld_spins": {"Ge75": 0.03, "Ge86": 0.03, "Ge87": 0.03, "Ge60": 0.02}}, "end": {"iao_charges": {"H216": -0.13, "Ge3": 0.48, "Ge2": 1.1, "Ge11": 0.08}, "hirshfeld_spins": {"Ge75": 0.03, "Ge86": 0.03, "Ge87": 0.03, "Ge60": 0.02}}}, "ends_in_r²SCAN": {"start": [{"atom": "H216", "bonds_angstrom": {"Ge3": 1.52}}, {"atom": "Ge3", "bonds_angstrom": {"H216": 1.52, "O100": 1.881, "Ge11": 2.463, "Ge16": 2.5}, "bond_angles_degrees": [98.7, 105.4, 108.4, 110.8, 113.1, 119.4]}, {"atom": "Ge2", "bonds_angstrom": {"O104": 1.722, "O102": 1.824, "Ge10": 2.429, "Ge11": 2.444}, "bond_angles_degrees": [102.8, 105.0, 109.8, 112.6, 113.0, 113.8]}, {"atom": "Ge11", "bonds_angstrom": {"Ge17": 2.432, "Ge2": 2.444, "Ge3": 2.463, "Ge20": 2.47}, "bond_angles_degrees": [107.2, 107.3, 108.1, 108.4, 108.6, 117.0]}], "end": [{"atom": "H216", "bonds_angstrom": {"Ge2": 1.665, "Ge11": 1.673}, "bond_angles_degrees": [156.8]}, {"atom": "Ge3", "bonds_angstrom": {"O100": 1.985, "Ge11": 2.604, "Ge16": 2.646}, "bond_angles_degrees": [81.4, 95.7, 104.1]}, {"atom": "Ge2", "bonds_angstrom": {"H216": 1.665, "O104": 1.697, "O102": 1.79, "Ge10": 2.399}, "bond_angles_degrees": [99.1, 100.1, 100.9, 111.4, 117.0, 122.6]}, {"atom": "Ge11", "bonds_angstrom": {"H216": 1.673, "Ge17": 2.467, "Ge20": 2.475, "Ge3": 2.604}, "bond_angles_degrees": [84.6, 96.0, 105.6, 106.4, 121.0, 129.0]}]}, "near_atoms_in_r²SCAN_angstrom": {"start": {"H216": [-0.9, -1.48, -1.44], "Ge11": [0.02, -0.06, 1.42], "Ge2": [1.41, 1.43, 0.08], "Ge3": [-1.58, -1.14, -0.12], "O104": [2.2, 0.41, -1.05], "O102": [0.37, 2.7, -0.72], "O100": [-2.7, 0.24, -0.72], "O168": [0.98, -2.01, -2.6], "Ge17": [-1.28, 1.3, 2.97], "Ge20": [1.49, -1.55, 2.73], "O213": [-0.92, 1.67, -3.17], "Hf182": [2.48, -0.67, -2.74], "Ge1": [-0.88, 3.86, -0.04], "Ge14": [-2.54, 2.8, 1.52], "Ge16": [-2.8, -2.92, 1.13], "Hf185": [-2.84, 1.09, -2.72], "O161": [1.23, 0.33, -3.99], "Ge6": [-3.91, 1.4, 0.14], "Ge10": [2.94, 2.77, 1.42], "O114": [-2.23, -0.48, -3.86], "O209": [-1.55, -3.8, -2.14], "Hf149": [0.25, -3.81, -2.87], "O206": [1.91, 3.21, -3.38], "Ge27": [0.08, -2.99, 4.14], "Ge24": [-4.14, -1.54, 2.71], "Ge5": [3.86, 4.62, 0.15]}, "top, those over 0.1 Å from the start": {"H216": [0.0, 0.0, 0.0], "Ge11": [-0.2, -0.41, 1.52], "Ge3": [-1.64, -1.41, -0.82], "O100": [-2.79, 0.24, -0.84], "Ge20": [1.56, -1.62, 2.74], "Ge16": [-2.71, -2.89, 1.09], "O209": [-1.56, -3.65, -2.11]}, "end, those over 0.1 Å from the start": {"H216": [0.68, 0.82, 0.95], "Ge11": [-0.27, -0.46, 1.46], "Ge2": [1.66, 1.69, -0.08], "Ge3": [-1.52, -1.29, -0.68], "O102": [0.42, 2.77, -0.79], "O100": [-2.74, 0.28, -0.81], "Ge17": [-1.3, 1.2, 2.96], "Ge16": [-2.69, -2.86, 1.1], "Ge10": [3.05, 2.85, 1.49]}}, "other_routes_in_r²SCAN": ["Its top lies 0.36 eV under the given one's, and in it Ge3–O209 also breaks."], "run_times": ["r²SCAN relaxation in our DFT code (215 atoms): 202 s on 16 vCPUs (AMD EPYC).", "r²SCAN single point with a search for lower states in our DFT code, 4 runs (215 atoms): 225 to 811 s each on 32 vCPUs (AMD EPYC, Intel Xeon).", "sketches of the reaction's routes from a model of springs: 5 s on 2 vCPUs (AMD EPYC).", "searches for saddles and their ends with a learned potential, and not DFT (215 atoms): 53 s on one shared H100.", "r²SCAN single point in our DFT code, 2 runs (215 atoms): 200 to 758 s each on 16 vCPUs (AMD EPYC, Intel Xeon).", "r²SCAN relaxation of a reaction's end in our DFT code, 4 runs (215 atoms): 324 to 987 s each on 16 vCPUs (AMD EPYC, Intel Xeon).", "search of the reaction's routes with the learned potential PET-MAD (215 atoms): 224 s on 16 vCPUs (Intel Xeon).", "r²SCAN elastic band in our DFT code, 2 runs (215 atoms): 2,752 to 17,512 s each on 32 vCPUs (AMD EPYC, Intel Xeon).", "HSE06 single point with a search for lower states in our DFT code, 3 runs (215 atoms): 79 to 80 s each on one H100.", "HSE06 single point with a search for lower states in our DFT code (215 atoms): 63 s on one H200.", "HISS single point with a search for lower states in our DFT code, 4 runs (215 atoms): 88 to 94 s each on one H100.", "r²SCAN displacements of hydrogen in our DFT code, 3 runs (215 atoms): 898 to 3,719 s each on 16 vCPUs (AMD EPYC, Intel Xeon, Intel Xeon 6975P-C)."]}